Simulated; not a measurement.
{"formula": "Ga4Sb3As", "space_group": "P-43m", "property": "point defect", "of": {"defect": "interstitial H"}, "method": {"name": "HSE06 supercell at one k-point, with the atoms held where r²SCAN+rVV10 left them after a search in PBEsol, and corrected for its size", "program": "VASP 6.6.1, with our DFT code for the band gap and the permittivities, and pydefect 0.10.1 for the correction", "known_error": "Hydrogen's levels were 0.09 eV from measured ones on average in eight semiconductors."}, "notes": ["A shallow level's depth isn't the hybrid's own, since the model takes its mass and permittivity from the study in r²SCAN.", "The remaining notes are on the crystal's structure and ground state.", "With spin–orbit coupling a gap in r²SCAN+rVV10 is usually too narrow, so it needn't be nearer the real one than the gap without."], "caution": "Some of these results are doubtful; see the notes after them.", "structure": {"cell": {"a": 5.993}, "sites": [["Ga", "4e", 0.241, 0.241, 0.241], ["Sb", "3c", 0, 0.5, 0.5], ["As", "1a", 0, 0, 0]], "relaxed_in": "r²SCAN+rVV10", "starting_structure": "an ordered model of a disordered alloy, made by putting other elements into a structure from the Materials Project or the Crystallography Open Database and relaxing it with the learned potential PET-OMat"}, "values": {"host_band_gap_eV": 0.47, "stable_charges": [1, 0], "transition_levels": [{"charges": "+1/0", "above_valence_band_eV": 0.47, "below_conduction_band_eV": 0.0, "kind": "shallow donor"}]}, "ground_state": {"method": "r²SCAN+rVV10", "program": "our DFT code", "energy_above_hull_meV_per_atom": 24, "magnetic_order": "none"}, "notes_on_the_results": {"notes": ["Charges from +1 to −1 were calculated, in a supercell of 48 atoms whose images lie 10.4 Å apart. There, at one mean-value k-point, away from Γ, VASP relaxed twelve defect structures with PBEsol, and then, with r²SCAN+rVV10, the best at each charge that the defect held. A relaxation stops, often at its first step in the second functional, once it is predicted to gain under 4 meV more in the first or 8 meV in the second, and that gain is counted. One that runs out of steps may have up to 50 meV left. The size correction (after Kumagai and Oba) uses a static permittivity of 14.5, from our DFT code's perturbation theory with r²SCAN. That functional gives this crystal a direct gap of only 0.37 eV, so the permittivity is a rough one, from a coarse k-mesh that avoids the points of high symmetry.", "VASP then ran HSE06 on three of the defect's structures and on the perfect cell, with the atoms held. Those are the states that were stable in r²SCAN or might become so, and the hybrid hasn't tested any other charge. The valence-band top is the perfect cell's highest level, moved by r²SCAN's step from its k-point to the true top, and the gap of 0.5 eV is HSE06's by our DFT code. Spin–orbit coupling is left out, and may narrow that gap by up to a few tenths of an eV.", "As the Fermi level rises through the gap, the defect's charge goes from +1 to 0. (+1/0) is shallow: no deeper state of its electron was found, and a hydrogen-like model with a calculated band mass of 0.15 free-electron masses binds it by under 0.01 eV. No negative state was found to be stable in the gap (though the crossing (+1/−1) lies only 0.16 eV inside the conduction band).", "Counting from the valence-band top, the study from r²SCAN+rVV10's energies, in the same gap, has (+1/−1) at 0.45 eV.", "At a charge of +1, it has 1 As at 1.53 Å.", "Only its likeliest places were calculated, so a lower one may have been missed. With so narrow a gap in r²SCAN the bands are far from parabolic, so the band mass is rough, and so is a shallow level's depth. Only the nearest neighbours are listed, so longer bonds may be left out.", "The remaining notes are on the crystal's structure and ground state.", "In r²SCAN+rVV10, a gap as narrow as this crystal's is often half the real one, or less."]}, "run_times": {"this_property": ["Our DFT code, r²SCAN single point, 2 runs (8 atoms): 6 s (54 k-points) and 9 s (256 k-points) on 4 vCPUs (AMD EPYC).", "Our DFT code, r²SCAN single point with band energies, 4 runs (8 atoms): from 7 s (108 k-points, bands at 3 k-points) to 15 s (108 k-points, bands at 51 k-points) on 4 vCPUs (AMD EPYC), summing to 39 s.", "Our DFT code, HSE06 single point with band energies, 2 runs (8 atoms, 5×5×5 k-mesh): 58 s (bands at 3 k-points) and 59 s (bands at 1 k-point) on 16 vCPUs (AMD EPYC).", "Our DFT code, r²SCAN DFPT permittivity and Born charges with their ground state (8 atoms, 54 k-points): 1.9 min on 4 vCPUs (AMD EPYC).", "Our DFT code, r²SCAN DFPT Γ-point phonons with their ground state (8 atoms, 54 k-points): 10 min on 4 vCPUs (AMD EPYC).", "pydefect, finite-size charge corrections, 14 runs: 2 to 3 s each on 4 vCPUs, summing to 29 s.", "Its runs, timed or not, include those on the perfect crystal, and the semilocal search for the defect's structures."]}}